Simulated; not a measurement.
{"formula": "Rb3ErBi2S6", "space_group": "C2/m", "property": "electric field gradients and quadrupole couplings", "method": {"name": "r²SCAN+rVV10", "program": "our DFT code", "known_error": "In our tests on 74 crystals, 83 quadrupole couplings of various elements lay typically 10% from the measured ones, and within 25% four times in five, though small ones can be far off."}, "notes": ["The gradients are for atoms at rest. Vzz is the tensor's principal value of largest size. A coupling is the size of eQVzz/h, for the isotope's tabulated quadrupole moment Q (Stone, IAEA, INDC(NDS)-0833, 2021, and for Bi arXiv:2503.19488). A site's number counts its element's sites in the structure's order. The gradients are calculated with harder PAW data than usual, which can change the gradients at elements other than Bi by about a tenth.", "Spin–orbit coupling is left out, which can move the gradients at and beside Bi. In our tests it moved some heavy elements' by next to nothing, and Bi's in Bi₂Se₃ by over half.", "Any hyperfine field from the 4f moments of Er is left out.", "The remaining notes are on the crystal's structure and ground state.", "Er is calculated as trivalent, with its 4f electrons held in the core, so their moment and levels are left out. Its PAW file is pslibrary's, regenerated with an added f projector that was set by agreement with VASP.", "Without spin–orbit coupling, the gap in r²SCAN+rVV10 of a compound of Pb, Bi or Po can be far wider than the real one, as it is in PbTe and Bi₂Te₃.", "With spin–orbit coupling a gap in r²SCAN+rVV10 is usually too narrow, so it needn't be nearer the real one than the gap without.", "The ground state's values with spin–orbit coupling are our DFT code's without it, plus the changes that VASP finds in r²SCAN, since our DFT code can't add it with our PAW files that hold 4f electrons in the core."], "caution": "The crystal's structure or ground state is in some doubt; see the notes after the results.", "values": {"sites": {"Rb1": {"Vzz_1e21_V_per_m2": -6.12, "asymmetry": 0.08, "isotope": "87Rb", "quadrupole_coupling_size_MHz": 19.8, "highest_NQR_line_MHz": 9.9}, "Rb2": {"Vzz_1e21_V_per_m2": -6.1, "asymmetry": 0.04, "isotope": "87Rb", "quadrupole_coupling_size_MHz": 19.7, "highest_NQR_line_MHz": 9.84}, "Er": {"Vzz_1e21_V_per_m2": null}, "Bi": {"Vzz_1e21_V_per_m2": -1.05, "asymmetry": 0.1, "Vzz_axis": "at 55° to its shortest bond (to S)", "isotope": "209Bi", "quadrupole_coupling_size_MHz": 10.7, "highest_NQR_line_MHz": 1.79}, "S1": {"Vzz_1e21_V_per_m2": -5.4, "asymmetry": 0.08, "isotope": "33S", "quadrupole_coupling_size_MHz": 9.06, "highest_NQR_line_MHz": 4.53}, "S2": {"Vzz_1e21_V_per_m2": -5.38, "asymmetry": 0.12, "isotope": "33S", "quadrupole_coupling_size_MHz": 9.04, "highest_NQR_line_MHz": 4.53}}}, "structure": {"cell": {"a": 7.101, "b": 12.296, "c": 7.968, "beta": 107.28}, "sites": [["Rb", "2a", 0, 0, 0], ["Rb", "4g", 0, 0.3298, 0], ["Er", "2d", 0, 0.5, 0.5], ["Bi", "4h", 0, 0.1663, 0.5], ["S", "4i", 0.2438, 0, 0.6994], ["S", "8j", 0.2274, 0.3386, 0.698]], "relaxed_in": "r²SCAN+rVV10", "starting_structure": "a calculated one from the Alexandria database"}, "ground_state": {"method": "r²SCAN+rVV10", "program": "our DFT code", "energy_above_hull_meV_per_atom": 0, "magnetic_order_without_4f_moments": "none"}, "notes_on_the_results": {"notes": ["In 10²¹ V/m², Vzz comes out as +4.62 (asymmetry 0.11) at Er. That isn't given as a value, since the 4f electrons are frozen as a round shell, which leaves out their own gradient.", "By Löwdin's projections, Bi's p orbital along the axis of Vzz holds 0.72 electrons, and the two across it 0.70 each on average. These counts move charge from anions to cations, so they compare only between sites with like neighbours, and to about 0.03 electron. In our tests an imbalance of under 0.2 electron followed the gradient poorly.", "The remaining notes are on the crystal's structure and ground state.", "The ground state's band edges weren't searched for again with spin–orbit coupling, so its gap with that may be too wide."]}, "run_times": {"this_property": ["Our DFT code, r²SCAN+rVV10 single point with electric field gradients (12 atoms, 108 k-points, 800 eV cutoff): 28 s on 16 vCPUs (Intel Xeon).", "Our DFT code, r²SCAN+rVV10 single point (12 atoms, 108 k-points): 14 s on 16 vCPUs (Intel Xeon).", "Together these used 11 vCPU-minutes."]}}